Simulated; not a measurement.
{"formula": "K4ZnW3O12", "space_group": "P-1", "property": "relaxed structure and formation energy", "method": {"name": "r²SCAN", "program": "dft", "known_error": "On oxides and halides in our tests, it missed measured formation enthalpies by 0.07 eV per atom and volumes by 1% on average. Its competing phases and elements may have used any of our builds. Put on one zero, their energies agreed within 0.13 meV per atom in nine of ten, but about one magnetic run in fifty ended in another state."}, "notes": ["A learned potential took the relaxation's first steps, and DFT finished it. No distortion of lower symmetry was looked for, except any that an order of spins or orbitals brings, so the crystal may be unstable against one.", "The values with spin–orbit coupling rest on a further run, with no atom moved. All the others leave it out.", "The hull is built from a list of measured and predicted phases of these elements, in the same method. Most of those were relaxed by a learned potential and then loosely by DFT, which in a few left the potential's cell as it was.", "In our tests the cohesive energies of 22 transition metals missed by 0.4 eV per atom on average, and a compound carries its elements' errors in proportion.", "A label such as K1 counts that element's sites, in the structure's order.", "The formation energy is relative to bcc K, hcp Zn, bcc W and O₂ molecules.", "Our list of phases has no other structure of this formula, so none was compared.", "In a wide-gap oxide of Ti, V, Nb, Ta, Mo or W, the gap in r²SCAN is typically 0 to 15% below the measured edge of absorption, by our tests."], "values": {"formation_energy_eV_per_atom": -2.305, "energy_above_hull_meV_per_atom": 7, "cohesive_energy_eV_per_atom": 5.45, "band_gap_eV": 5.02, "gap_is_direct": false, "least_direct_gap_eV": 5.04, "density_g_per_cm3": 4.53, "volume_Å3_per_atom": 17.68, "magnetic_order": "none", "formation_energy_with_spin_orbit_eV_per_atom": -2.297, "band_gap_with_spin_orbit_eV": 4.98, "least_direct_gap_with_spin_orbit_eV": 5.01, "dimensions_of_bonding": 3, "is_polar": false, "nearest_neighbours_Å": {"W–O": 1.76, "Zn–O": 1.93, "K–O": 2.62}, "neighbours": {"K1": "8 O (6 at 2.79 to 2.98 and 2 at 3.50 Å) [4 more O at 4.19 to 4.27 Å]", "K2": "6 O (2 at 2.73, 2 at 2.75 and 2 at 2.89 Å) [KO₆ octahedron, angles 73 to 107°]", "K3": "6 O at 2.63 to 2.79 Å [KO₆ octahedron, angles 76 to 111°]", "K4": "8 O at 2.71 to 3.32 Å [2 more O at 3.72 to 3.75 Å]", "K5": "7 O (6 at 2.62 to 2.85 and 1 at 3.35 Å) [1 more O at 3.98 Å]", "Zn": "5 O (4 at 1.93 to 2.04 and 1 at 2.36 Å)", "W1 and W3": "4 O at 1.77 to 1.81 Å [WO₄ tetrahedron]", "W2": "5 O (4 at 1.76 to 1.82 and 1 at 2.54 Å)", "O1, O2, O4 and O9": "1 W at 1.77 to 1.78 Å and 3 K at 2.69 to 3.11 Å", "O3 and O6": "1 W at 1.80 to 1.82 Å, 1 Zn at 1.93 to 1.99 Å (W–O–Zn 123 to 132°) and 1 K at 2.68 to 2.90 Å", "O5 and O11": "1 W at 1.77 Å and 3 K (2 at 2.62 to 2.79 and 1 at 3.03 to 3.32 Å)", "O7": "2 W at 1.79 and 2.54 Å and 1 Zn at 2.36 Å", "O8": "1 W at 1.76 Å and 4 K (2 at 2.65 to 2.73 and 2 at 3.35 to 3.50 Å)", "O10 and O12": "1 W at 1.81 Å, 1 Zn at 1.93 to 2.04 Å (W–O–Zn 137°) and 2 K at 2.81 to 3.00 Å"}, "shortest_distances_of_other_pairs_Å": {"Zn–W": 3.29, "K–Zn": 3.52, "K–W": 3.64, "K–K": 3.64, "W–W": 3.87}, "lowest_mixture_of_other_formulas": [{"formula": "K2W2O7", "space_group": "P2_1/c", "share_of_atoms": 0.55, "formation_energy_eV_per_atom": -2.396, "structure_is_from": "the Materials Project"}, {"formula": "K2WO4", "space_group": "C2/m", "share_of_atoms": 0.35, "formation_energy_eV_per_atom": -2.372, "structure_is_from": "the Materials Project"}, {"formula": "ZnO", "space_group": "P6_3mc", "share_of_atoms": 0.1, "formation_energy_eV_per_atom": -1.636, "structure_is_from": "the Materials Project"}], "energy_above_that_mixture_meV_per_atom": 7}, "measured": ["Measured at an unlisted temperature: a = 7.807 Å, b = 9.891 Å, c = 9.957 Å, α = 94.13°, β = 106.16° and γ = 105.55° (Kristallografiya 24, 257, 1979; COD 1530177). The relaxed volume is 0.7% larger. In the measured cell, the relaxed fractional coordinates put every atom within 0.12 Å of its measured place.", "Measured: volume 17.56 Å³/atom (diffraction)."], "structure": {"cell": {"a": 7.864, "b": 9.845, "c": 10.036, "alpha": 94.66, "beta": 106.29, "gamma": 105.76}, "sites": [["K", "1a", 0, 0, 0], ["K", "1d", 0.5, 0, 0], ["K", "2i", 0.1385, 0.8842, 0.5662], ["K", "2i", 0.2479, 0.4744, 0.5311], ["K", "2i", 0.2898, 0.7793, 0.2412], ["Zn", "2i", 0.3352, 0.4452, 0.1347], ["W", "2i", 0.1109, 0.6059, 0.8485], ["W", "2i", 0.2686, 0.2677, 0.8224], ["W", "2i", 0.3789, 0.1869, 0.363], ["O", "2i", 0.0561, 0.2699, 0.703], ["O", "2i", 0.0951, 0.6279, 0.6726], ["O", "2i", 0.1147, 0.4991, 0.1496], ["O", "2i", 0.1775, 0.7773, 0.9516], ["O", "2i", 0.2074, 0.1315, 0.4462], ["O", "2i", 0.2649, 0.271, 1.0027], ["O", "2i", 0.2845, 0.5203, 0.9135], ["O", "2i", 0.2832, 0.094, 0.7868], ["O", "2i", 0.3363, 0.0559, 0.2151], ["O", "2i", 0.3779, 0.36, 0.3156], ["O", "2i", 0.3989, 0.788, 0.5145], ["O", "2i", 0.4663, 0.3777, 0.7805]], "relaxed_in": "r²SCAN", "before_relaxation": {"source": "a measured one from the Crystallography Open Database", "space_group": "P-1", "cell": {"a": 7.807, "b": 9.891, "c": 9.957, "alpha": 94.13, "beta": 106.16, "gamma": 105.55}, "sites": [["K", "1a", 0, 0, 0], ["K", "1d", 0.5, 0, 0], ["K", "2i", 0.1426, 0.8863, 0.5666], ["K", "2i", 0.2478, 0.4742, 0.5252], ["K", "2i", 0.2839, 0.777, 0.2376], ["Zn", "2i", 0.3361, 0.4437, 0.1339], ["W", "2i", 0.1148, 0.61, 0.8463], ["W", "2i", 0.2684, 0.2654, 0.8186], ["W", "2i", 0.3778, 0.1825, 0.3611], ["O", "2i", 0.059, 0.27, 0.703], ["O", "2i", 0.107, 0.63, 0.673], ["O", "2i", 0.11, 0.491, 0.156], ["O", "2i", 0.182, 0.777, 0.953], ["O", "2i", 0.201, 0.13, 0.441], ["O", "2i", 0.264, 0.275, 0.999], ["O", "2i", 0.291, 0.523, 0.916], ["O", "2i", 0.292, 0.094, 0.784], ["O", "2i", 0.333, 0.052, 0.216], ["O", "2i", 0.377, 0.355, 0.314], ["O", "2i", 0.401, 0.798, 0.512], ["O", "2i", 0.467, 0.376, 0.781]]}}, "notes_on_the_results": {"notes": ["Through its 5 O, Zn shares an edge with 1 W, and corners with 4 W. Through its 4 O, W1 shares corners with 2 Zn and 1 W (W–O–W 126°). Through its 5 O, W2 shares an edge with 1 Zn, and corners with 1 Zn and 1 W (W–O–W 126°). Through its 4 O, W3 shares a corner with 1 Zn. That count leaves out K.", "The relaxed crystal is itself among the listed phases, one from the Materials Project, and the Materials Project or the COD lists a sample in its space group.", "No moments survive from a start with parallel spins.", "The band gap is indirect, from the zone-boundary point k = (0.5, 0, 0) to the zone-boundary point k = (0.5, 0, −0.5). The least direct gap lies at the zone-boundary point k = (0.5, 0, −0.5). Here k is in the reciprocal axes of the conventional cell."]}, "run_times": {"relaxation_and_ground_state": ["The learned potential PET-MAD, first guess at the structure, which DFT may not use (40 atoms): 17 s on 4 vCPUs (AMD EPYC).", "r²SCAN single point, 3 runs (40 atoms): from 10 s (12 k-points) to 53 s (60 k-points) on 16 vCPUs, summing to 84 s.", "r²SCAN relaxation (40 atoms, 18 k-points, 7 steps): 26 s on 16 vCPUs (AMD EPYC).", "r²SCAN single point with band energies, 2 runs (40 atoms, 18 k-points): 39 s (bands at 67 k-points) and 45 s (bands at 95 k-points) on 16 vCPUs (AMD EPYC).", "r²SCAN+SOC single point with band energies (40 atoms, 12 k-points, bands at 13 k-points): 36 s on 16 vCPUs (AMD EPYC).", "Together these used 62 vCPU-minutes."]}}